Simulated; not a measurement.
{"formula": "Gd2YMg3RhIr2", "space_group": "Amm2", "property": "orbital make-up of the electronic states", "method": {"name": "r²SCAN, with Löwdin's projections of the states", "program": "our DFT code", "known_error": "In our tests on 61 crystals, our DFT code and VASP agreed within 0.05 eV on a centre and 1 point on a share nine times in ten, but another choice of orbitals often changes a share by 10 to 60% of itself, and typically moves a centre by 0.1 eV, or by 0.3 for an early metal's d and 0.7 for a metal's p."}, "notes": ["Our DFT code projects the states on free atoms' orbitals, made orthogonal by Löwdin's method, and our own script averages over energy, so counts and shares are approximate.", "A shell's centre is the mean energy of the middle 80% of its filled states, over all its element's atoms, and its marks are the means around their 10% and 90% points. Its count includes its share of the bonds, so a formally empty shell has one too.", "r²SCAN puts Gd's filled 4f states about 3 eV too high, and its empty ones too low.", "Energies are from the Fermi level, and states are counted down to −12 eV, or −17 for Gd 5d and Y 4d. A shell may have gaps between its marks, so its centre is a mean and needn't be a level. Weight in a distant band can pull a mark far out, and the centre too.", "Densities of states are of both spins, and are converged to about 5%, except beside narrow peaks and in dips. Those at the Fermi level are averaged over about 0.1 eV, so beside a steep edge they take in its tail.", "The rest of the states lies in shells that aren't named, such as most elements' outer s, or in no orbital, as between the atoms. Most metals' empty p shells aren't projected on, so their neighbours' counts and shares take in part of that weight.", "The d shells of Gd and Y are wide enough to take in part of the neighbours' states, so their weight in the filled states and at the Fermi level can be too high.", "These states are calculated without spin–orbit coupling, which would split Gd 4f and Ir 5d.", "The remaining notes are on the crystal's structure and ground state.", "r²SCAN can choose the wrong magnetic order in a metal."], "structure": {"cell": {"a": 4.058, "b": 12.606, "c": 7.262}, "sites": [["Gd", "4d", 0, 0.2069, 0], ["Y", "2a", 0, 0, 0.3809], ["Mg", "2b", 0.5, 0, 0.0371], ["Mg", "4e", 0.5, 0.121, 0.6712], ["Rh", "2a", 0, 0, 0.7929], ["Ir", "4e", 0.5, 0.1663, 0.2928]], "relaxed_in": "r²SCAN", "starting_structure": "a calculated one from the Open Quantum Materials Database"}, "values": {"filled_shells": {"Gd 5d": {"electrons_per_atom": 2.3, "centre_eV": -2.6, "lower_mark_eV": -4.2, "upper_mark_eV": -0.6}, "Gd 4f": {"electrons_per_atom": 7.1, "centre_eV": -5.19, "lower_mark_eV": -5.2, "upper_mark_eV": -5.1}, "Y 4d": {"electrons_per_atom": 2.1, "centre_eV": -2.55, "lower_mark_eV": -4.1, "upper_mark_eV": -0.6}, "Rh 4d": {"electrons_per_atom": 8.9, "centre_eV": -2.3, "lower_mark_eV": -3.3, "upper_mark_eV": -1.5}, "Ir 5d": {"electrons_per_atom": 8.3, "centre_eV": -2.47, "lower_mark_eV": -3.4, "upper_mark_eV": -1.6}}, "states_at_the_fermi_level_per_eV_per_atom": 0.45, "mean_states_per_eV_per_atom_in_ranges_from_the_fermi_level": {"−1.5 to 0 eV": 0.41, "−0.3 to 0 eV": 0.36, "0 to 0.3 eV": 0.62, "0 to 1.5 eV": 0.72}, "shares_at_the_fermi_level_percent": {"Gd 5d": 28, "Ir 5d": 14, "Y 4d": 14, "Rh 4d": 5, "Gd 4f": 2, "the rest": 36}, "states_at_the_fermi_level_per_eV_per_atom_of_its_element": {"Gd 5d": 0.58, "Gd 4f": 0.033, "Y 4d": 0.57, "Rh 4d": 0.22, "Ir 5d": 0.29}}, "ground_state": {"method": "r²SCAN", "program": "our DFT code", "energy_above_hull_meV_per_atom": 0, "magnetic_order": "antiferromagnetic"}, "notes_on_the_results": {"notes": ["Within 1.5 eV of the Fermi level the density of states, per eV and atom and averaged over about 0.1 eV, is highest (0.89) at +1.15 eV. Within 1.5 eV of the Fermi level it is lowest (0.24) at −0.65 eV."]}, "run_times": {"this_property": ["Our DFT code, r²SCAN single point with density of states (18 atoms, 180 k-points, 968-point k-mesh for the density of states, spin-polarised): 1.9 min on 16 vCPUs (AMD EPYC)."]}}